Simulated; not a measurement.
{"formula": "Zr3N", "space_group": "R-3c", "property": "electric field gradients and quadrupole couplings", "method": {"name": "r²SCAN", "program": "dft", "known_error": "In our tests on 74 crystals, 83 quadrupole couplings of various elements lay typically 10% from the measured ones, and within 25% four times in five, though small ones can be far off."}, "notes": ["The gradients are for atoms at rest. Vzz is the tensor's principal value of largest size. A coupling is the size of eQVzz/h, for the isotope's tabulated quadrupole moment Q (Stone, IAEA, INDC(NDS)-0833, 2021)."], "caution": "Some of these results are doubtful; see the notes after them.", "values": {"sites": {"Zr": {"Vzz_1e21_V_per_m2": -10.6, "asymmetry": 0.39, "isotope": "91Zr", "quadrupole_coupling_size_MHz": 44.9, "highest_NQR_line_MHz": 13.1}, "N": {"Vzz_1e21_V_per_m2": -0.25, "asymmetry": 0.0, "Vzz_axis": "along c", "isotope": "14N", "quadrupole_coupling_size_MHz": 0.123, "highest_NQR_line_MHz": 0.092}}}, "structure": {"cell": {"a": 5.672, "c": 15.718}, "sites": [["Zr", "18e", 0.3488, 0, 0.25], ["N", "6b", 0, 0, 0]], "relaxed_in": "r²SCAN", "starting_structure": "a calculated one, made by putting other elements into a structure from the Materials Project or the Crystallography Open Database and relaxing it with the learned potential PET-OMat"}, "ground_state": {"method": "r²SCAN", "program": "dft", "energy_above_hull_meV_per_atom": 13, "magnetic_order": "none"}, "notes_on_the_results": {"notes": ["By Löwdin's projections, N's p orbital along the axis of Vzz holds 1.41 electrons, and the two across it 1.40 each on average. These counts move charge from anions to cations, so they compare only between sites with like neighbours, and to about 0.03 electron. In our tests an imbalance of under 0.2 electron followed the gradient poorly.", "At Zr, a coarser mesh of k-points may change the gradient by up to a quarter, or by 0.04 × 10²¹ V/m² where it is small."]}, "run_times": {"this_property": ["r²SCAN single point with electric field gradients (8 atoms, 15×15×15 k-mesh): 10 s on 16 vCPUs (AMD EPYC).", "r²SCAN single point with electric field gradients (8 atoms, 11×11×11 k-mesh): 12 s on 4 vCPUs (AMD EPYC).", "r²SCAN single point (8 atoms, 9×9×9 k-mesh): 10 s on 4 vCPUs (AMD EPYC).", "Together these used 4.1 vCPU-minutes."]}}